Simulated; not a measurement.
{"formula": "BaNb7O9", "space_group": "P4/mmm", "property": "vacancy", "of": {"defect": "O vacancy", "site": ["O", "1c", 0.5, 0.5, 0], "charge": 0}, "method": {"name": "r²SCAN supercell, relaxed in a fixed cell", "program": "dft", "known_error": "In 25 pure metals the vacancy's energy was 0.3 eV from the measured one on average and up to 1.1 eV off, and O's in twelve oxides 0.8 eV and up to 1.9; no alloy or metallic compound was checked, and of magnetic compounds only two oxides, whose O vacancies were 0.3 and 0.9 eV too high."}, "notes": ["It is in a supercell of 85 atoms that repeats every 9.4 Å.", "In the compound the chemical potential of O is at most its element's, and wherever it is lower, the vacancy costs less by as much.", "An element's sites are numbered in the order in which the structure lists them."], "values": {"formation_energy_with_its_atom_put_in_its_element_eV": 5.55, "the_same_with_no_atom_moved_eV": 5.61, "element_as": "O₂ molecules", "change_of_net_moment_muB": 0.0}, "structure": {"cell": {"a": 4.2, "c": 12.451}, "sites": [["Ba", "1a", 0, 0, 0], ["Nb", "1d", 0.5, 0.5, 0.5], ["Nb", "2h", 0.5, 0.5, 0.1684], ["Nb", "4i", 0, 0.5, 0.3284], ["O", "1c", 0.5, 0.5, 0], ["O", "2e", 0, 0.5, 0.5], ["O", "2g", 0, 0, 0.3344], ["O", "4i", 0, 0.5, 0.1609]], "relaxed_in": "r²SCAN", "starting_structure": "a measured one from the Crystallography Open Database"}, "ground_state": {"method": "r²SCAN", "program": "dft", "energy_above_hull_meV_per_atom": 0, "magnetic_order": "none"}, "notes_on_the_results": {"notes": ["Of the sites that DFT relaxed, the cheapest is O1.", "Relaxing moves the nearest atoms: 2 Nb by under 0.01 Å on average.", "A learned potential (PET-OMat) gave DFT its first guesses, and found no other low minimum by pushing the atoms around this vacancy. Also relaxed: O2, 0.95 eV higher (its largest move is Nb's 0.05 Å); O4, 0.97 eV higher (its largest move is O's 0.09 Å); O3, 1.08 eV higher (its largest move is Nb's 0.05 Å)."]}, "run_times": {"this_property": ["The learned potential PET-OMat, relaxations of a supercell with a vacancy (84 atoms, 4 defect positions): 35 s on 16 vCPUs (Intel Xeon).", "r²SCAN relaxation in a fixed cell, 6 runs (18 k-points): from 3.3 min (84 atoms, 5 steps) to 11 min (84 atoms, 8 steps) on 16 vCPUs, summing to 49 min.", "r²SCAN single point, 15 runs: from 23 s (17 atoms, 720 k-points) to 9.2 min (84 atoms, 18 k-points, spin-polarised) on 16 vCPUs, summing to 70 min.", "r²SCAN single point (17 atoms, 90 k-points): 10 s on 4 vCPUs (AMD EPYC).", "Together these used 32 vCPU-hours.", "Its runs, timed or not, include those on the perfect crystal, but not any shared ones behind its element's energy."]}}